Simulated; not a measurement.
{"formula": "Cu6CoF12", "space_group": "P-1", "property": "band gap", "method": {"name": "HSE06, without phonons or spin–orbit coupling", "program": "dft", "known_error": "In our tests HSE06 and r²SCAN disagreed on which magnets are half-metals, as on Co₂MnSi and Co₂FeSi, and we have no test of one spin's gap against measurement."}, "notes": ["HSE06 exaggerates a metal's splitting of the spins, and can make a half-metal of one that really has no such gap, or no moments.", "The calculation keeps the crystal's symmetry, so it could miss a gap that needs orbitals or charges to order, or atoms to pair.", "The remaining notes are on the crystal's structure and ground state.", "r²SCAN+U can choose the wrong magnetic order, or give one to a crystal that really has none."], "caution": "The crystal's structure or ground state is in some doubt; see the notes after the results.", "values": {"band_gap_eV": 0.0, "gap_of_one_spin_eV": 4.24, "sizes_of_the_largest_moments_within_atomic_spheres_μB": {"Co": 2.63, "Cu": 0.63}}, "structure": {"cell": {"a": 6.057, "b": 6.104, "c": 6.295, "alpha": 99.34, "beta": 101.53, "gamma": 97.83}, "sites": [["Cu", "2i", 0.1545, 0.573, 0.3288], ["Cu", "2i", 0.2613, 0.076, 0.6017], ["Cu", "2i", 0.3861, 0.6761, 0.8905], ["Co", "1a", 0, 0, 0], ["F", "2i", 0.0519, 0.683, 0.8835], ["F", "2i", 0.1272, 0.3444, 0.5845], ["F", "2i", 0.1881, 0.9724, 0.2898], ["F", "2i", 0.3039, 0.1109, 0.9181], ["F", "2i", 0.3587, 0.7764, 0.6057], ["F", "2i", 0.3999, 0.5604, 0.1709]], "relaxed_in": "r²SCAN+U (U = 2.3 eV on Co)", "starting_structure": "a calculated one from the Alexandria database"}, "ground_state": {"method": "r²SCAN+U", "program": "dft", "energy_above_hull_meV_per_atom": 63, "band_gap_eV": 0.0, "magnetic_order": "ferrimagnetic", "kind_of_order_is_decided_in_this_method": false}, "notes_on_the_results": {"notes": ["It is a half-metal in HSE06: the majority spin has a gap of 4.24 eV, with the Fermi level about 2.6 eV above the gap's lower edge.", "In r²SCAN+U it is a half-metal too.", "The remaining notes are on the crystal's structure and ground state.", "The magnetic order is undecided, since the lowest states are too close to rank with confidence.", "The ground state's Fermi level lies about 0.3 eV above a gap of about 0.6 eV, with 2 electrons between them for every 19 atoms.", "The crystal comes out as a metal with its U, which suits insulators: a U favours moments, and an order of charges or orbitals that would open a gap can be missed."]}, "run_times": {"this_property": ["HSE06 single point with band energies, 2 runs (19 atoms, 75 k-points, bands at 15 k-points, spin-polarised): 2.6 to 6.2 min each on 16 vCPUs.", "PBEsol+U single point, 2 runs (19 atoms, 18 k-points, spin-polarised): 13 to 16 s each on 4 vCPUs (AMD EPYC).", "PBEsol+U search for the lowest filling of the orbitals (19 atoms, 18 k-points, spin-polarised, light settings): 1.7 min on 4 vCPUs (AMD EPYC).", "Together these used 2.5 vCPU-hours."]}}